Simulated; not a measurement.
{"formula": "LiSrHoSe3", "space_group": "C2/m", "property": "Bader charges", "method": {"name": "r²SCAN+rVV10, with Bader's analysis of the density", "program": "our DFT code", "known_error": "In our tests on ten compounds of lanthanides with 4f in the core, our DFT code's charge on the lanthanide was 0.03 to 0.08 e higher than VASP's, and no other element's differed by more."}, "notes": ["Sites are numbered by element in the order of the structure's list, and are given only where an element's atoms differ by 0.05 e or more.", "A Bader charge is not an oxidation state: in a salt it's usually smaller, and in an alloy it also counts how the atoms share the space.", "Our own script averages the atoms' charges, and gives any maximum of the density on a bond between two like atoms of a non-metal or metalloid to those atoms.", "The remaining notes are on the crystal's structure and ground state.", "Ho is calculated as trivalent, with its 4f electrons held in the core, so their moment and levels are left out. Its PAW file is pslibrary's, regenerated with an added f projector that was set by agreement with VASP.", "The gap in r²SCAN+rVV10 is typically 20 to 30% too narrow, by our tests."], "values": {"mean_charges_e": {"Li": 0.89, "Sr": 1.52, "Ho": 1.89, "Se": -1.43}, "charges_of_unlike_sites_e": {"Se1": -1.53, "Se2": -1.52, "Se3": -1.38, "Se4": -1.4}, "mean_basin_volumes_Å3": {"Li": 4.0, "Sr": 19.3, "Ho": 15.8, "Se": 36.9}}, "structure": {"cell": {"a": 17.557, "b": 4.092, "c": 8.598, "beta": 104.15}, "sites": [["Li", "4i", 0.0047, 0, 0.7015], ["Sr", "4i", 0.3658, 0, 0.9342], ["Ho", "4i", 0.3342, 0, 0.4131], ["Se", "2a", 0, 0, 0], ["Se", "2d", 0, 0.5, 0.5], ["Se", "4i", 0.1677, 0, 0.3581], ["Se", "4i", 0.1756, 0, 0.8155]], "relaxed_in": "r²SCAN+rVV10", "starting_structure": "a calculated one from the Open Quantum Materials Database"}, "ground_state": {"method": "r²SCAN+rVV10", "program": "our DFT code", "energy_above_hull_meV_per_atom": 14, "magnetic_order_without_4f_moments": "none"}, "run_times": {"this_property": ["Our DFT code, r²SCAN+rVV10 single point with Bader charges (12 atoms, 162 k-points): 16 s on 16 vCPUs (Intel Xeon)."]}}